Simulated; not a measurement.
{"formula": "NiSe2", "space_group": "P-3m1", "property": "one free layer's structure and bands, and the energy to peel it off the crystal", "method": {"name": "r²SCAN+rVV10, with HSE06 for the gap that is marked so", "program": "dft", "known_error": "In our tests its exfoliation energies lay within the wide scatter of measurements for three crystals and 35% under the one measurement for a fourth, the gaps of 11 monolayers were on average a fifth narrower than tunnelling spectra give on a substrate (which itself narrows them), and the ionisation energies of three dichalcogenides were within 0.15 eV of the usual values on a substrate, so that with the narrow gaps their affinities came out 0.4 to 0.6 eV too large, while wide-gap BN's ionisation energy was 1.5 eV too small. Those tests were all without HSE06."}, "notes": ["Energies are for each Å² that the layer has in the crystal.", "The layer's values leave out spin–orbit coupling.", "The shortest contact between the crystal's layers is Se–Se.", "The layer was relaxed with about 14 Å of vacuum between its images, keeping its symmetry, and wasn't tested for distortions or unstable vibrations. Its cell is converged to about 0.3% by its stress, with any steps made between relaxations in fixed cells.", "The space group and the ground state are the bulk crystal's, as are the sizes of the errors in the later notes, though their warnings about the method hold for the layer too."], "caution": "Some of these results are doubtful; see the notes after them.", "structure": {"free_layer": {"layer_group_in_its_standard_setting": "p-3m1", "cell": {"a": 3.477, "b": 3.477, "gamma": 120.0}, "columns": ["element", "x", "y", "height_Å"], "atoms": [["Ni", 0.0, 0.0, 0.0], ["Se", 0.6667, 0.3333, -1.256], ["Se", 0.3333, 0.6667, 1.256]], "relaxed_in": "r²SCAN+rVV10"}, "bulk_crystal": {"cell": {"a": 3.545, "c": 4.973}, "sites": [["Ni", "1a", 0, 0, 0], ["Se", "2d", "1/3", "2/3", 0.2454]], "relaxed_in": "r²SCAN+rVV10", "starting_structure": "a calculated one from the Alexandria database"}}, "values": {"exfoliation_energy_meV_per_Å2": 29.9, "exfoliation_energy_meV_per_atom": 108, "layer_band_gap_eV": 0.18, "layer_gap_is_direct": false, "layer_least_direct_gap_eV": 0.9, "layer_valence_top_at": "Γ", "layer_conduction_bottom_at": "a point 0.8 of the way from Γ to K", "layer_band_gap_hse06_eV": 0.48, "layer_ionisation_energy_eV": 5.16, "layer_electron_affinity_eV": 4.97, "layer_magnetic_order": "none", "layer_thickness_between_outermost_nuclei_Å": 2.51, "layer_strain_when_freed_percent": -1.9, "layer_spacing_in_the_crystal_Å": 4.97, "shortest_contact_between_layers_Å": 3.25}, "ground_state": {"method": "r²SCAN+rVV10", "program": "dft", "energy_above_hull_meV_per_atom": 5, "magnetic_order": "none"}, "notes_on_the_results": {"notes": ["Where the edges lie is less sure than the gap, since other valleys may come close.", "In HSE06, by the DFT code, at the same positions and without spin–orbit coupling, the layer's gap is 0.48 eV, indirect by 0.75 eV. The crystal's gap in HSE06 is zero.", "The remaining notes are on the crystal's structure and ground state.", "The crystal's relaxation began in space group C2/m with 3 atoms in the primitive cell, and ended within 0.03 Å of the higher symmetry of space group P-3m1.", "The crystal lies 5 meV per atom above another structure of this formula, a measured one (COD 1537617) in space group Pa-3."]}, "run_times": {"this_property": ["r²SCAN+rVV10 single point, 5 runs (3 atoms, 3,584 k-points): 9 to 24 s each on 16 vCPUs (AMD EPYC), summing to 79 s.", "r²SCAN+rVV10 single point, 2 runs (3 atoms, cell with vacuum): 5 s (81 k-points) and 10 s (256 k-points) on 4 vCPUs (AMD EPYC).", "r²SCAN+rVV10 relaxation in a fixed cell, 3 runs (3 atoms, 256 k-points, cell with vacuum): from 7 s (3 steps) to 8 s (4 steps) on 4 vCPUs (AMD EPYC), summing to 23 s.", "r²SCAN+rVV10 single point with band energies, 4 runs (3 atoms, 81 k-points, cell with vacuum): from 6 s (bands at 15 k-points) to 9 s (bands at 112 k-points) on 4 vCPUs (AMD EPYC), summing to 30 s.", "HSE06 single point with band energies, 2 runs (3 atoms): 15 s (288 k-points, bands at 7 k-points) and 22 s (144 k-points, bands at 5 k-points) on 16 vCPUs (AMD EPYC).", "HSE06 single point, 2 runs (3 atoms): 9 s (288 k-points) and 10 s (144 k-points) on 16 vCPUs (AMD EPYC).", "Together these used 41 vCPU-minutes."]}}